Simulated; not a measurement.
{"material": "amorphous SiO₂/largely crystalline HfO₂ with an oxide layer of 75% Sr and 25% Nb", "family": "dipole layers between amorphous silica and largely crystalline hafnia", "design": {"dopant": "Nb", "codopant": "Sr", "share": 75}, "added_cations_1e14_per_cm2": {"Nb": 1.81, "Sr": 5.44}, "method": "Learned potentials made this structure. NEP89 quenched the two films, and PET-MAD relaxed them, and then, with every mass set to 25 u, melted the middle of the stack at 5000 K, held it at 3200 K for 4.5 ps, cooled it to 1400 K in 9 ps and then to 100 K, and relaxed it. r²SCAN at 500 eV (PAW, Γ point, dipole correction) then relaxed it for up to 12 steps, towards 0.12 eV/Å. Atoms tagged 0 stayed where the potentials put them, and those tagged 2 moved as one body. The undoped stacks' and crystalline oxides' values were calculated beforehand in the DFT code, with the same PAW files. A threshold shift is the vacuum step of a blank, which is the same stack with a layer of HfO₂, less this stack's.", "check_against_measurements": "This method missed its check: for six elements, differences between mean shifts were 0.32 V off, where 0.25 was allowed and predicting no change gives 0.44. That supports a large change's direction, and not its size. The other quantities are unchecked. No measured shift was compared for Nb. Measured with Sr alone, in other stacks: the most negative of five caps of unknown dose (Kirsch et al., Applied Physics Letters, 2008), whose shifts were 0.25 to 0.6 V in size (Sivasubramani et al., VLSI Symposium 2007).", "limits": "There is no silicon channel, gate metal or fixed charge, and the layer was put at the interface by hand. The potentials have no explicit long-range electrostatics. PET-MAD's energies favour large dipoles more than r²SCAN's do, so it probably exaggerates differences between layers. The slab's free faces can set its gap. The melt's height is fixed by an assumed volume for each oxide, which the added thickness mostly repeats.", "note": "This is one small glass. Its step scatters from glass to glass by 0.6 to 1.2 V, depending on the layer, so only the mean of many is a prediction. A state's shares are as the DFT code divides it among the atoms, and another division would give other shares.", "zero_of_the_shifts": "The blank only adds HfO₂ to HfO₂, which should shift nothing, yet its vacuum step lies 0.26 ± 0.05 V from that of the stack with no layer, for an unknown cause. So the zero of these shifts is unsure by about that much, and those from the blank were mostly more negative than the measured ones.", "threshold_shift_of_all_cells_V": {"mean": -0.974, "standard_error": 0.083, "cells": 128, "mean_from_the_stack_with_no_layer": -0.709}, "r2SCAN": {"vacuum_step_hafnia_less_silica_eV": -0.334, "slab_gap_eV": 3.526, "highest_filled_state_shares": {"O": 0.95, "Si": 0.0, "Hf": 0.05, "Sr": 0.0, "Nb": 0.0}, "lowest_empty_state_shares": {"O": 0.32, "Si": 0.02, "Hf": 0.01, "Sr": 0.01, "Nb": 0.65}, "threshold_shift_V": -0.44, "largest_force_left_eV_per_angstrom": 0.084, "dopants": {"Nb": {"effective_coordination_number": 4.95, "oxygen_bond_angstrom": 1.934, "share_of_its_oxygens_on_Si": 0.44, "share_of_its_oxygens_on_Hf": 0.22}, "Sr": {"effective_coordination_number": 5.09, "oxygen_bond_angstrom": 2.526, "share_of_its_oxygens_on_Si": 0.25, "share_of_its_oxygens_on_Hf": 0.62}}, "Si_O_Si_bridges": 44, "oxygens_on_one_Si": 8, "O_O_bonds": 0}, "structure_from_the_learned_potentials": {"cell_angstrom": [10.5, 10.5, 29.0], "elements": "O O O O O O Si O O O O Si O Si O O O O O O Si Si O O O Si O O Si Si O O Si O O O Si Si O O O Si O Si O Si O O O O O Si Si Si O O Si Si O Si O Si O Si O O O Si O O O Si O O O Hf O O O Hf Hf Hf O O O Hf Hf O O O O O O O O O O O Hf O O Hf O Hf O Hf O O Hf Hf O O Hf O O Hf Hf Hf O O O O O Hf Hf Hf O O O O O O Hf O O O Hf Hf O O Hf Hf O O Sr Nb O O O O O Sr O O Sr O Sr Nb O Sr O Sr O", "tags": "1000110101101101010001000110101111010011010010111001100011011011001000101211222212112122121222211111122121122121211221122221211112122112111222121111111111111111111", "positions_angstrom": [[0.068, 4.974, 12.569], [0.661, 9.747, 8.126], [6.392, 0.08, 5.862], [7.056, 6.276, 7.751], [9.759, 1.789, 11.836], [6.38, 4.859, 9.605], [3.548, 4.322, 8.373], [1.735, 1.555, 12.518], [1.014, 5.761, 5.503], [1.788, 9.242, 10.641], [7.383, 7.706, 10.223], [2.032, 4.522, 5.802], [5.154, 7.829, 13.434], [6.197, 8.594, 9.613], [0.21, 8.219, 6.008], [8.555, 2.234, 9.482], [8.786, 9.761, 6.851], [3.737, 5.332, 9.573], [6.623, 9.384, 8.276], [3.448, 2.837, 9.02], [7.683, 5.137, 8.682], [6.9, 10.286, 11.915], [4.848, 4.446, 7.404], [6.923, 8.059, 5.926], [3.56, 4.6, 5.15], [10.284, 6.457, 9.513], [8.528, 4.708, 14.136], [0.083, 6.417, 7.915], [1.562, 10.23, 9.399], [8.781, 2.547, 7.876], [8.242, 9.323, 12.025], [2.684, 4.762, 12.393], [2.228, 8.974, 12.193], [4.148, 9.436, 15.168], [0.452, 0.403, 5.748], [1.116, 3.423, 10.743], [10.4, 6.648, 6.305], [6.131, 1.59, 6.429], [1.069, 5.9, 10.319], [8.544, 6.606, 12.3], [1.228, 3.154, 5.353], [1.302, 4.832, 11.526], [7.602, 1.926, 6.988], [0.953, 1.858, 6.314], [9.904, 7.852, 10.325], [5.069, 4.354, 5.797], [8.915, 5.595, 9.67], [5.074, 7.446, 9.472], [7.239, 1.37, 11.637], [2.431, 1.623, 6.924], [10.278, 2.245, 7.368], [0.81, 1.941, 11.289], [8.427, 2.381, 11.106], [3.51, 1.493, 8.116], [5.62, 2.829, 5.477], [5.017, 1.381, 7.582], [8.576, 7.856, 11.28], [8.936, 5.044, 12.648], [8.871, 6.285, 5.818], [5.176, 5.906, 10.077], [0.828, 1.046, 9.949], [7.275, 6.494, 6.16], [8.259, 3.893, 11.654], [4.685, 9.365, 13.674], [2.263, 4.556, 7.414], [8.531, 4.134, 7.744], [5.93, 9.771, 10.717], [10.399, 9.663, 6.681], [6.222, 5.468, 5.405], [3.064, 0.186, 8.925], [1.165, 9.16, 13.358], [7.186, 9.444, 6.74], [0.151, 9.991, 16.276], [3.867, 10.241, 23.837], [2.312, 9.347, 17.968], [9.092, 8.031, 19.775], [9.104, 2.594, 21.836], [7.364, 7.801, 23.792], [7.369, 10.244, 23.84], [5.615, 3.842, 23.42], [5.472, 2.612, 19.738], [7.366, 1.184, 22.315], [9.359, 1.29, 18.11], [7.522, 9.187, 19.418], [3.865, 2.548, 23.787], [0.545, 0.155, 18.042], [3.87, 6.428, 22.314], [9.116, 0.064, 22.026], [3.802, 6.67, 20.178], [3.864, 4.991, 23.845], [0.233, 9.171, 19.424], [2.11, 2.588, 21.834], [0.37, 4.988, 23.85], [9.112, 7.842, 21.834], [5.618, 0.065, 22.022], [7.35, 1.784, 20.074], [2.161, 6.673, 18.141], [3.769, 3.853, 20.012], [2.055, 2.761, 19.663], [8.784, 4.043, 18.256], [0.428, 1.392, 20.178], [5.619, 9.093, 23.412], [5.612, 2.592, 21.832], [3.911, 5.302, 18.636], [7.365, 4.993, 23.849], [9.25, 2.541, 19.645], [0.322, 3.911, 19.812], [0.36, 2.546, 23.79], [9.114, 3.843, 23.424], [5.699, 8.21, 19.616], [5.618, 5.312, 22.03], [3.791, 1.334, 20.193], [7.366, 6.431, 22.32], [4.433, 4.698, 16.719], [3.888, 9.201, 19.992], [2.12, 9.09, 23.412], [0.37, 6.425, 22.317], [9.001, 3.955, 15.908], [0.064, 5.195, 16.472], [2.126, 7.837, 21.828], [7.359, 2.55, 23.792], [3.874, 7.799, 23.785], [9.118, 5.316, 22.037], [2.146, 8.041, 19.647], [3.866, 1.179, 22.312], [0.424, 5.436, 18.423], [0.445, 6.707, 20.183], [5.976, 4.337, 18.971], [2.154, 1.432, 18.081], [0.375, 7.796, 23.784], [4.38, 2.727, 14.737], [2.118, 5.31, 22.027], [9.117, 9.095, 23.417], [5.18, 1.63, 18.035], [9.167, 6.756, 18.247], [0.368, 10.237, 23.843], [7.403, 5.588, 18.33], [3.856, 0.097, 18.483], [7.364, 6.691, 20.194], [2.114, 0.062, 22.024], [0.365, 1.178, 22.317], [2.116, 3.842, 23.42], [5.375, 9.399, 17.917], [5.619, 7.841, 21.828], [2.048, 3.987, 15.596], [5.622, 3.874, 15.497], [10.354, 2.691, 15.362], [3.128, 6.335, 14.791], [2.147, 4.192, 18.125], [5.558, 6.754, 18.236], [2.808, 7.447, 12.196], [1.849, 8.319, 15.692], [6.006, 10.336, 13.286], [5.202, 5.794, 11.65], [4.04, 2.02, 12.499], [7.156, 5.417, 16.396], [5.405, 7.232, 15.888], [3.946, 6.219, 13.108], [5.442, 5.164, 14.159], [7.188, 0.516, 17.452], [3.594, 9.895, 12.546], [10.452, 0.632, 14.134], [7.18, 2.787, 15.894]]}, "structure_after_r2SCAN": {"cell_angstrom": [10.5, 10.5, 29.0], "elements": "O O O O O O Si O O O O Si O Si O O O O O O Si Si O O O Si O O Si Si O O Si O O O Si Si O O O Si O Si O Si O O O O O Si Si Si O O Si Si O Si O Si O Si O O O Si O O O Si O O O Hf O O O Hf Hf Hf O O O Hf Hf O O O O O O O O O O O Hf O O Hf O Hf O Hf O O Hf Hf O O Hf O O Hf Hf Hf O O O O O Hf Hf Hf O O O O O O Hf O O O Hf Hf O O Hf Hf O O Sr Nb O O O O O Sr O O Sr O Sr Nb O Sr O Sr O", "tags": "1000110101101101010001000110101111010011010010111001100011011011001000101211222212112122121222211111122121122121211221122221211112122112111222121111111111111111111", "positions_angstrom": [[0.014, 4.955, 12.552], [0.661, 9.747, 8.126], [6.392, 0.08, 5.862], [7.056, 6.276, 7.751], [9.729, 1.762, 11.807], [6.37, 4.855, 9.592], [3.548, 4.322, 8.373], [1.704, 1.58, 12.495], [1.014, 5.761, 5.503], [1.75, 9.209, 10.6], [7.354, 7.69, 10.205], [2.032, 4.522, 5.802], [5.077, 7.824, 13.381], [6.172, 8.582, 9.597], [0.21, 8.219, 6.008], [8.538, 2.22, 9.47], [8.786, 9.761, 6.851], [3.726, 5.329, 9.57], [6.623, 9.384, 8.276], [3.448, 2.837, 9.02], [7.683, 5.137, 8.682], [6.848, 10.27, 11.897], [4.848, 4.446, 7.404], [6.923, 8.059, 5.926], [3.56, 4.6, 5.15], [10.268, 6.464, 9.512], [8.444, 4.703, 14.113], [0.083, 6.417, 7.915], [1.56, 10.228, 9.39], [8.781, 2.547, 7.876], [8.185, 9.304, 12.02], [2.636, 4.726, 12.348], [2.174, 8.937, 12.153], [4.049, 9.444, 15.107], [0.452, 0.403, 5.748], [1.028, 3.427, 10.699], [10.4, 6.648, 6.305], [6.131, 1.59, 6.429], [1.046, 5.906, 10.316], [8.509, 6.594, 12.283], [1.228, 3.154, 5.353], [1.245, 4.818, 11.506], [7.602, 1.926, 6.988], [0.953, 1.858, 6.314], [9.868, 7.856, 10.314], [5.069, 4.354, 5.797], [8.907, 5.592, 9.671], [5.053, 7.438, 9.422], [7.207, 1.345, 11.608], [2.431, 1.623, 6.924], [10.278, 2.245, 7.368], [0.777, 1.943, 11.264], [8.396, 2.359, 11.092], [3.51, 1.493, 8.116], [5.62, 2.829, 5.477], [5.017, 1.381, 7.582], [8.54, 7.846, 11.271], [8.882, 5.029, 12.635], [8.871, 6.285, 5.818], [5.167, 5.912, 10.062], [0.828, 1.046, 9.93], [7.275, 6.494, 6.16], [8.213, 3.866, 11.64], [4.604, 9.358, 13.624], [2.263, 4.556, 7.414], [8.531, 4.134, 7.744], [5.89, 9.755, 10.694], [10.399, 9.663, 6.681], [6.222, 5.468, 5.405], [3.064, 0.186, 8.925], [1.094, 9.142, 13.3], [7.186, 9.444, 6.74], [0.016, 10.005, 16.209], [3.712, 10.319, 23.762], [2.166, 9.408, 17.898], [8.938, 8.082, 19.699], [8.949, 2.672, 21.761], [7.208, 7.879, 23.717], [7.214, 10.322, 23.765], [5.46, 3.92, 23.345], [5.324, 2.664, 19.668], [7.211, 1.262, 22.24], [9.213, 1.343, 18.029], [7.375, 9.236, 19.34], [3.71, 2.626, 23.712], [0.4, 0.21, 17.964], [3.715, 6.506, 22.239], [8.962, 0.142, 21.951], [3.659, 6.75, 20.096], [3.709, 5.069, 23.77], [0.076, 9.227, 19.338], [1.955, 2.666, 21.76], [0.215, 5.066, 23.775], [8.956, 7.92, 21.759], [5.464, 0.143, 21.948], [7.197, 1.837, 20.0], [2.005, 6.743, 18.061], [3.626, 3.913, 19.958], [1.908, 2.817, 19.597], [8.609, 4.074, 18.188], [0.284, 1.45, 20.095], [5.464, 9.171, 23.337], [5.457, 2.67, 21.757], [3.777, 5.355, 18.591], [7.21, 5.071, 23.774], [9.096, 2.582, 19.571], [0.163, 3.964, 19.729], [0.205, 2.624, 23.715], [8.958, 3.921, 23.349], [5.54, 8.266, 19.548], [5.463, 5.39, 21.955], [3.637, 1.403, 20.11], [7.211, 6.509, 22.245], [4.289, 4.72, 16.676], [3.734, 9.275, 19.923], [1.965, 9.168, 23.338], [0.215, 6.503, 22.242], [8.89, 3.941, 15.891], [-0.061, 5.197, 16.421], [1.971, 7.915, 21.753], [7.204, 2.628, 23.718], [3.718, 7.877, 23.71], [8.963, 5.394, 21.962], [1.994, 8.111, 19.574], [3.711, 1.257, 22.237], [0.284, 5.496, 18.37], [0.295, 6.773, 20.107], [5.828, 4.393, 18.922], [2.001, 1.501, 17.991], [0.22, 7.874, 23.709], [4.263, 2.695, 14.763], [1.963, 5.388, 21.952], [8.962, 9.173, 23.342], [5.034, 1.697, 17.953], [9.02, 6.795, 18.171], [0.213, 10.315, 23.768], [7.251, 5.637, 18.266], [3.706, 0.157, 18.407], [7.215, 6.748, 20.115], [1.96, 0.14, 21.949], [0.21, 1.256, 22.242], [1.961, 3.92, 23.345], [5.225, 9.448, 17.855], [5.464, 7.919, 21.753], [1.935, 3.947, 15.613], [5.5, 3.862, 15.503], [10.235, 2.682, 15.321], [3.048, 6.37, 14.736], [2.014, 4.258, 18.084], [5.415, 6.805, 18.162], [2.736, 7.413, 12.144], [1.699, 8.288, 15.665], [5.938, 10.326, 13.256], [5.193, 5.825, 11.632], [4.003, 2.058, 12.512], [6.994, 5.412, 16.335], [5.299, 7.243, 15.827], [3.88, 6.196, 13.074], [5.309, 5.106, 14.108], [7.039, 0.547, 17.384], [3.531, 9.874, 12.481], [10.392, 0.628, 14.086], [7.066, 2.782, 15.847]]}, "run_times": ["melt and quench of 2 cells with the learned potential PET-MAD, 64 runs (163 atoms): 3,030 to 8,620 s each on 4 vCPUs (AMD EPYC, Intel Xeon).", "r²SCAN relaxation, 128 runs (163 atoms): 146 to 1,236 s each on 16 vCPUs (AMD EPYC, Intel Xeon).", "HSE06 single point, 4 runs (163 atoms): 432 to 804 s each on 16 vCPUs (AMD EPYC)."]}